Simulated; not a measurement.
{"film": "amorphous sp²-bonded BN", "guest": "Mo", "charge": "0", "method": "Plane-wave PAW DFT in our DFT code, at Γ, in fixed periodic cells with one added atom of the guest. Many starts were proposed by a learned potential, and r²SCAN found every structure here, with a cutoff of 330 eV, coarse grids and a held total spin. Energies are single points at those structures, with a free spin and the program's search for lower electronic states, in r²SCAN, r²SCAN+rVV10 and PBEsol at 570 eV, and in HSE06 and DD-PBE0 at 510 eV. (The cutoffs are smooth, and the program's warnings quote their upper ends, 10% higher.) Another method may prefer another site, spin or path than r²SCAN's. DD-PBE0 is PBE0 with 1/ε∞ of exact exchange, here 0.27. A full shell with a wide gap was tested for a magnetic state only in r²SCAN. There is no spin–orbit coupling, and no thermal or zero-point term. A cell's highest filled and lowest empty Kohn–Sham levels are given where they lie at the guest, shifted for its images, which can put them outside the gap.", "cells": "The film is modelled by 5 periodic cells, with no surface, which were chosen from 12 for a low energy and a wide gap. Each was built from chosen groups, with no dangling bond, by Wooten, Winer and Weaire's bond switching on our own rough springs, at a chosen 2.1 g/cm³, so its chemistry is assumed, and a deposited film has more defects. The learned potential PET-MAD-S 1.6 then relaxed each, with or without a brief anneal, and kept whichever of 20 or more local disturbances lowered it, and r²SCAN+rVV10 relaxed it to zero stress. This record uses 3 of them.", "check_against_measurements": "This film and charge haven't been checked. In the method's main check, which it missed, singly charged ions' barriers in SiO₂ and As₂Se₃ were about a quarter too low. Six looser comparisons were from 56% too low to 31% too high, and four disputed or doubtful measurements were missed by factors of 2 to 9.", "known_errors": "Cells' barriers scatter by a median 21% of their mean. A missed chain leaves a barrier too high, and a missed site too low. Searched twice as hard from another seed, 11 barriers under 2.8 eV moved by a mean of 7% (37% at worst). Higher ones are usually too high: 11 moved by a mean of 12% (39% at worst), mostly downwards. The RPA, at r²SCAN's structures, differed from 113 full shells' barriers by a mean of 4%, and VASP's r²SCAN from 14 barriers by 1%. In cells four times as large, 9 barriers at charge +1 moved by a mean of 1.4%, and 3 other saddles weren't found again. Real films have rarer and deeper traps, and other defects, than a few small cells do.", "film_alone": {"atoms_in_a_cell": {"B": 66, "N": 66}, "density_g_per_cm3": 2.14, "r²SCAN_permittivity_at_Γ_as_a_median_of_three_cells": {"static": 5.74, "optical": 3.69}, "gap_at_Γ_eV": {"r²SCAN": 2.53, "r²SCAN+rVV10": 2.5, "PBEsol": 1.99, "HSE06": 3.39, "DD-PBE0": 4.33}, "flaws_summed_over_these_cells": {"B with 4 bonds": 2}}, "definitions": "A cell's barrier is the highest top on the lowest chain of hops found that takes the guest from its lowest site to a site at least 10 Å away, and counts from the lowest site. The search, in r²SCAN, pulled the guest from the low sites in many directions, ran elastic bands between some of them, converged the saddles that mattered, and relaxed to both sides of each. The other methods were run only at the first site and r²SCAN's one or two highest tops, so they can miss their own highest. It's that atom's own barrier, with no field and no other defect. The charge is the whole cell's, and the barrier has no correction for its images. The film's strain energy is that of its atoms as they stand, with the guest taken away, over the untouched film. Its lasting change compares the last site with the first, each emptied and relaxed. Two of the film's atoms count as bonded up to 0.33 Å over their covalent radii's sum, unless both are Si, Ge, B or P and they share two or more N, O or C neighbours. A bond is listed as broken or made only if their distance also changes by over 0.5 Å, and a metal's contacts with metals, Si or Ge aren't listed.", "this_charge's_mean_energy_over_the_stablest_at_mid-gap_eV": {"r²SCAN": 0.0, "HSE06": 0.0}, "methods_spread_percent_of_r²SCAN's": 4, "methods_agree_on_the_cells'_order": false, "rates": {"about": "log₁₀ of the rate a second of such a move, from each method's mean barrier, with an assumed prefactor of 10¹³ a second, no field, and the film and the charge unchanged. An error of 0.2 eV is 1.5 powers of ten at 400 °C.", "100 °C": {"r²SCAN": -28.3, "r²SCAN+rVV10": -28.5, "PBEsol": -26.7, "HSE06": -27.8, "DD-PBE0": -27.8, "r²SCAN's_slowest_and_fastest_cells": [-41.3, -18.6]}, "400 °C": {"r²SCAN": -9.9, "r²SCAN+rVV10": -10.0, "PBEsol": -9.0, "HSE06": -9.6, "DD-PBE0": -9.6, "r²SCAN's_slowest_and_fastest_cells": [-17.1, -4.5]}}, "by_cell": {"cell 2": {"search": "6 paths that a learned potential proposed, 152 pulls (11 of them drawing together atoms of the film that had lost a bond) and 6 bands met 106 sites and 25 converged saddles, in 9,810 force calls, of which the last 4,069 gained little or nothing.", "r²SCAN": {"lowest_site": {"film's_bonds_changed": {"broken": {"B–N": 3}, "made": {"B–N": 3}}, "neighbours_Å": "N 2.15, B 2.15, N 2.16, N 2.21, B 2.58, B 2.97", "guest's_Bader_charge_e": 1.37, "cell's_moment_μB": 2.0, "guest's_Hirshfeld_moment_μB": 1.73, "highest_filled_level": {"over_the_film's_valence_edge_eV": 0.56, "share_on_the_guest": 0.53}, "lowest_empty_level": {"over_the_film's_valence_edge_eV": 2.17, "share_on_the_guest": 0.49}, "film's_strain_energy_eV": 3.35}, "highest_top": {"distance_from_the_lowest_site_Å": 5.3, "film's_bonds_changed_since_then": {"broken": {"B–N": 1}, "made": {"B–N": 2}}, "neighbours_Å": "B 2.25, N 2.41, N 2.43, N 2.45, N 2.58, B 2.66, B 2.95", "guest's_Bader_charge_e": 1.03, "cell's_moment_μB": 2.0, "guest's_Hirshfeld_moment_μB": 2.69, "lowest_empty_level": {"over_the_film's_valence_edge_eV": 2.04, "share_on_the_guest": 0.56}, "film's_strain_energy_eV": -0.93}, "hops": [{"top_eV": 1.7, "neighbours_at_the_top_Å": "N 2.09, B 2.17, N 2.26, N 2.37, N 2.40, B 2.54, B 2.57", "next_site_eV": 1.16, "neighbours_there_Å": "N 2.10, B 2.11, B 2.18, N 2.20, N 2.21, N 2.47, B 2.57", "guest_moves_Å": 1.4, "film's_largest_move_Å": 0.9, "lesser_sites_passed": 1}, {"top_eV": 2.01, "top_is": "the highest point of a pull or a band, as no saddle converged", "next_site_eV": 1.2, "neighbours_there_Å": "N 2.15, N 2.23, B 2.26, B 2.36, B 2.36, N 2.54, B 2.61", "guest_moves_Å": 2.0, "film's_largest_move_Å": 0.3, "lesser_sites_passed": 1}, {"top_eV": 2.34, "neighbours_at_the_top_Å": "B 2.25, N 2.41, N 2.43, N 2.45, N 2.58, B 2.66, B 2.95", "next_site_eV": 1.35, "guest_moves_Å": 3.7, "film's_largest_move_Å": 0.4, "lesser_sites_passed": 6}, {"top_eV": 2.18, "neighbours_at_the_top_Å": "N 2.12, N 2.17, B 2.20, B 2.26, B 2.28, N 2.30, B 2.37, N 2.47", "next_site_eV": 1.23, "neighbours_there_Å": "B 2.15, N 2.15, N 2.15, B 2.17, N 2.18, B 2.37, B 2.61", "guest_moves_Å": 2.7, "film's_largest_move_Å": 0.3, "lesser_sites_passed": 1}, {"top_eV": 1.41, "top_is": "the highest point of a pull or a band, as no saddle converged", "next_site_eV": 1.21, "guest_moves_Å": 1.0, "film's_largest_move_Å": 0.4}, {"top_eV": 1.77, "neighbours_at_the_top_Å": "N 2.08, N 2.12, N 2.46, N 2.51", "next_site_eV": 1.82, "neighbours_there_Å": "N 2.05, N 2.05, N 2.25, B 2.31, N 2.35", "guest_moves_Å": 1.4, "film's_largest_move_Å": 0.3}], "film's_bonds_changed_at_the_end": {"broken": {"B–N": 1}, "made": {"B–N": 2, "B–B": 1}}, "lasting_change_in_the_film_eV": 0.0}}, "cell 3": {"search": "5 paths that a learned potential proposed, 1144 pulls (136 of them drawing together atoms of the film that had lost a bond) and 33 bands met 356 sites and 88 converged saddles, in 53,262 force calls, of which the last 14,690 gained little or nothing.", "r²SCAN": {"lowest_site": {"film's_bonds_changed": {"broken": {"B–N": 8}, "made": {"B–N": 10}}, "neighbours_Å": "N 1.96, N 2.15, B 2.19, N 2.20, B 2.23, N 2.24, B 2.35", "guest's_Bader_charge_e": 1.31, "cell's_moment_μB": 0, "highest_filled_level": {"over_the_film's_valence_edge_eV": 0.61, "share_on_the_guest": 0.42}, "lowest_empty_level": {"over_the_film's_valence_edge_eV": 2.24, "share_on_the_guest": 0.43}, "film's_strain_energy_eV": -2.33}, "highest_top": {"distance_from_the_lowest_site_Å": 7.6, "film's_bonds_changed_since_then": {"broken": {"B–N": 1}}, "neighbours_Å": "B 2.09, N 2.21, B 2.25, N 2.26, N 2.27, B 2.29, N 2.30, B 2.31, B 2.61, N 2.67", "guest's_Bader_charge_e": 0.97, "cell's_moment_μB": 0, "highest_filled_level": {"over_the_film's_valence_edge_eV": 0.7, "share_on_the_guest": 0.34}, "lowest_empty_level": {"over_the_film's_valence_edge_eV": 2.25, "share_on_the_guest": 0.47}, "film's_strain_energy_eV": -3.82}, "hops": [{"top_eV": 2.79, "neighbours_at_the_top_Å": "N 2.16, N 2.18, N 2.23, B 2.24, B 2.28, B 2.37, N 2.44", "next_site_eV": 2.09, "guest_moves_Å": 2.1, "film's_largest_move_Å": 0.9, "lesser_sites_passed": 2}, {"top_eV": 3.0, "neighbours_at_the_top_Å": "N 2.19, B 2.28, N 2.29, N 2.34, B 2.35, B 2.36, N 2.39", "next_site_eV": 2.19, "neighbours_there_Å": "B 2.16, N 2.18, B 2.19, N 2.31, N 2.39, N 2.75", "guest_moves_Å": 1.3, "film's_largest_move_Å": 0.3}, {"top_eV": 3.31, "top_is": "the highest point of a pull or a band, as no saddle converged", "neighbours_at_the_top_Å": "N 2.19, B 2.20, N 2.27, N 2.32, B 2.40, B 2.40, B 2.42, N 2.51, N 2.63", "next_site_eV": 2.43, "guest_moves_Å": 0.1, "film's_largest_move_Å": 0.7, "lesser_sites_passed": 2}, {"top_eV": 3.13, "neighbours_at_the_top_Å": "N 2.12, B 2.15, B 2.25, N 2.28, N 2.50, B 2.59", "next_site_eV": 2.18, "neighbours_there_Å": "B 2.10, N 2.12, N 2.29, N 2.34", "guest_moves_Å": 3.1, "film's_largest_move_Å": 1.0, "lesser_sites_passed": 4}, {"top_eV": 4.02, "neighbours_at_the_top_Å": "B 2.09, N 2.21, B 2.25, N 2.26, N 2.27, B 2.29, N 2.30, B 2.31, B 2.61, N 2.67", "next_site_eV": 2.19, "neighbours_there_Å": "B 2.07, B 2.11, N 2.19, N 2.25, N 2.26, N 2.27, N 2.35", "guest_moves_Å": 5.3, "film's_largest_move_Å": 0.8, "lesser_sites_passed": 7}, {"top_eV": 3.17, "neighbours_at_the_top_Å": "N 2.05, N 2.18, B 2.25, B 2.25, N 2.26, N 2.55", "next_site_eV": 3.13, "neighbours_there_Å": "N 2.10, N 2.11, B 2.31, B 2.36, B 2.44, N 2.48, N 2.48", "guest_moves_Å": 1.8, "film's_largest_move_Å": 0.9, "lesser_sites_passed": 3}], "film's_bonds_changed_at_the_end": {"broken": {"B–N": 1}, "made": {"B–N": 1}}, "lasting_change_in_the_film_eV": -0.27}}}, "doubts": ["Some of these results are doubtful; see the notes after them."], "notes_on_the_results": {"doubts": ["At the highest top in cell 1, in r²SCAN, r²SCAN+rVV10, PBEsol, HSE06 and DD-PBE0, much of the spin lies in the film, away from the guest.", "At the highest top in cell 1, the state in r²SCAN, r²SCAN+rVV10 and PBEsol has a moment of about 0 μB, but the structure was found with 4.", "At the highest top in cell 1, the state in HSE06 has a moment of about 2 μB, but the structure was found with 4.", "At the lowest site in cell 1, the guest binds to or undoes a flaw of the cell's own (B with 4 bonds), which may hold some of the charge, and may be rarer in a real film.", "At the highest top in cell 2, in r²SCAN, r²SCAN+rVV10, PBEsol and HSE06, an electron lies in the film, away from the guest."]}, "run_times": ["further relaxations at one charge, in r²SCAN at the searches' cutoff, in our DFT code, 3 runs (133 atoms): 1,398 to 2,710 s each on 16 vCPUs (AMD EPYC, Intel Xeon, Intel Xeon 6975P-C).", "a stretch of the search for hops, in r²SCAN at the searches' cutoff, in our DFT code, 9 runs (133 atoms): 1,276 to 8,892 s each on 16 vCPUs (AMD EPYC, Intel Xeon).", "searches for saddles and their ends with a learned potential, and not DFT, 6 runs (133 atoms): 507 to 996 s each on one shared H100.", "saddles from proposed paths, in r²SCAN at the searches' cutoff, in our DFT code, 3 runs (133 atoms): 6,087 to 12,555 s each on 16 vCPUs (AMD EPYC, Intel Xeon).", "a stretch of the search for hops, in r²SCAN at the searches' cutoff, in our DFT code, 4 runs (133 atoms): 568 to 1,940 s each on one H100.", "bands that could complete a lower chain, in r²SCAN at the searches' cutoff, in our DFT code, 2 runs (133 atoms): 58 to 78 s each on one H100.", "single points in r²SCAN, with the search for lower states, in our DFT code, 12 runs (132 to 133 atoms): 85 to 1,744 s each on 8 vCPUs (AMD EPYC, AMD EPYC 9755, Intel Xeon).", "single points in r²SCAN, then r²SCAN+rVV10, then PBEsol, with the search for lower states, in our DFT code, 8 runs (133 atoms): 166 to 853 s each on 8 vCPUs (AMD EPYC, AMD EPYC 9755, Intel Xeon).", "single points in HSE06, then DD-PBE0, with the search for lower states, in our DFT code, 8 runs (133 atoms): 24 to 43 s each on one H100.", "relaxations of the film with the guest taken out, in r²SCAN at the searches' cutoff, in our DFT code, 3 runs (132 atoms): 271 to 985 s each on 4 vCPUs (AMD EPYC 9755, Intel Xeon)."]}